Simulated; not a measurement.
{"title": "Infrared bands before and after a step. First ligand exchange, on amorphous SiO₂ with 4.1 OH per nm²: SiH₂I₂ binds at O–H and loses I as HI", "sort": "first ligand exchange", "process": "Steps of this sort occur in a precursor's half-cycle of atomic layer deposition. These molecules and this surface are one of many combinations that were calculated for comparison, and need not be a working process.", "equation": "O–H* + SiH₂I₂ → O–SiH₂I* + HI", "notation": "A star marks what is bound to the surface.", "surface": "amorphous SiO₂ with 4.1 OH per nm²", "molecules": ["SiH₂I₂, diiodosilane", "HI, hydrogen iodide"], "series": [{"series": "on several surfaces: SiH₂I₂ binds at X–H and loses I as HI", "what_changes": "the surface", "here": "amorphous SiO₂ with 4.1 OH per nm²"}, {"series": "on amorphous SiO₂ with 4.1 OH per nm²: SiH₂L₂ binds at O–H and loses L as HL", "what_changes": "the ligand L", "here": "I"}, {"series": "on amorphous SiO₂ with 4.1 OH per nm²: a precursor of Si binds at O–H and loses I as HI", "what_changes": "the rest of the precursor", "here": "SiH₂I₂"}, {"series": "on amorphous SiO₂ with 4.1 OH per nm²: SiH₂I₂ binds at O–H and loses L as HL", "what_changes": "which ligand L reacts", "here": "I"}, {"series": "on amorphous SiO₂ with 4.1 OH per nm²: SiH₂I₂ loses one I after another, the first as it arrives from the gas", "what_changes": "the number of ligands already lost", "here": 0}], "method": {"structures": "The slab was cut from a glass that the learned potential PET-MAD-S 1.6 quenched from the melt, and that r²SCAN+rVV10 relaxed to zero stress. Its lower part is held, and the cut bonds there are capped with H or OH. That potential chose which silanols to condense, and annealed the top, and r²SCAN+rVV10 then chose among several forms. This is one patch of 1.5 nm² of one glass, whose sites differ from each other and from other patches'. It has strained small rings, and hollows about 5 Å deep. A learned potential (or in a few steps a rule) proposed the step's product, and r²SCAN+rVV10 in our DFT code relaxed it and the surface before the step. Lower forms may exist. The periodic cell is 12.05 by 12.04 Å at 91°, with about 10 Å of vacuum along z. For this record each method relaxed all but the 34 held atoms again, in that same cell, by our quasi-Newton optimiser on VASP's forces, to 0.015 eV/Å unless a doubt says otherwise.", "dft": "Plane-wave PAW DFT in VASP 6.6.1, with a cutoff of 520 eV, the Γ point alone, Gaussian smearing of 0.01 eV, a dipole correction, and no spin unless a note says so. A value is r²SCAN+rVV10's unless it names another method.", "vibrations": "Each method's force constants are from central differences of its forces, at ±0.03 Å, or ±0.015 Å for an H on C, N, O, F or another H. Only the atoms whose positions are listed move: the added and the reacting groups, some other groups whose bond to H the step stretches, shortens or turns, and some of the atoms that hold them. The others are held in place, and atoms that a translation of the slab relates share their constants.", "bands": "A band gathers nearby modes with one assignment, and gives their summed intensity and their mean wavenumber, weighted by the intensities of r²SCAN+rVV10's modes. Another method's modes, and those with every moving H replaced by D, are matched by overlap, and left out where that is poor. Modes under 300 cm⁻¹ aren't given, nor the slab's own, nor most that are dark because like groups move out of phase. A band's coupling is the kinetic energy that the held neighbours would have as free masses, as a share of its own. It's stated from 4%, where the band is less sure, and the band is left out from 8%, or from 30% for a ligand's own motion. Some that are given still lie among the slab's own phonons, and would mix with them.", "assignments": "Our code makes the assignments, by each bond's share of the potential energy and the bends' kinetic energies. Shares are rough for bends, and for bonds in a ring or a bridge, so a name with a share under half is unsure too. “On” lists a group's bonded neighbours, and a dash says nothing of a bond's order. Symmetric and antisymmetric compare a bridge's bonds to like atoms, and otherwise the like bonds of the atom that is named first. A skeletal bend changes the directions of the named atom's bonds to heavy atoms. Its share is scaled down above 1100 cm⁻¹, where such motion is mostly recoil. A group is called hydrogen-bonded if its H points towards a C, N, O or F within 2.2 Å, and weakly so within 2.6 Å. Those limits are 2.3 and 2.9 Å for a heavier chalcogen or halogen, and 1.8 and 2.05 Å for a hydride. A force constant is the Cartesian one between the bond's two atoms, along the bond, and not a valence one.", "intensities": "An intensity is the usual double-harmonic one, per mole of cells, for only the named directions of the field. The normal one is from the slope of the whole cell's dipole, so it includes the slab's screening, and is that for a field in the vacuum. That slope is found from the forces in fields of ±0.1 V/Å in PBEsol, and otherwise from the displacements. The in-plane one sums both directions, from PBEsol's Born charges by perturbation theory, with no dipole correction. These are rough on so few k-points, and what their sum misses zero by is taken off the slab's own heavy atoms. ", "anharmonicity": "“With anharmonicity” is an estimate for stretches of H, which takes each bond as a Morse oscillator whose exponent is from DFT's forces at ±0.06 Å, with one exponent for all of a carbon's H. It's rough for hydrogen-bonded groups."}, "known_errors": ["Against 27 measured bands of groups on oxides and nitrides, mostly as powders or films, r²SCAN+rVV10's wavenumbers (with anharmonicity for stretches of H, and otherwise harmonic) are a median 1.5% off, or 27 cm⁻¹, with 11 too high. 25 are within 6%, and the worst is 9% off. Of 24 differences of 20 cm⁻¹ or more between like bands, 19 have the right sign, and their median error is 60%. 2 more measured bands couldn't be matched with a calculated one. 1 hadn't finished, and couldn't turn the verdict. That missed our marks, which were a median of 2.5%, nine in ten within 6%, four signs in five, and differences to 50%.", "Intensities weren't checked on surfaces. In 21 measured bands of 8 small gases, r²SCAN+rVV10's are a median 18% off, and lie between 0.7 and 1.6 times the measured ones, which are themselves unsure by 10 to 20%.", "On 10 structures, letting one more shell of atoms move moved the bands above 1200 cm⁻¹ by a median of under 0.1% (at most 0.9%), and moved or split the lower ones by a median 0.7% (at most 7.4%). The former's intensities of over 10 km/mol changed by a median of under 1% (at most 87%).", "On 10 structures, a cutoff of 800 eV with finer grids (or on a metal a finer k-mesh and semicore shells) moved the bands above 1200 cm⁻¹ by a median 0.4% (at most 0.9%), and moved or split the lower ones by a median 0.2% (at most 2.1%). The former's intensities of over 10 km/mol changed by a median 3% (at most 25%).", "Wavenumbers are unscaled, and are for this one structure at rest, with its periodic images moving in phase. Overtones, Fermi resonances, line widths, temperature, other conformers and sites, and coupling to groups that are held are all left out."], "before_the_step": {"moving_atoms": "Si₂H₂O₂", "modes_given": "6 of 18", "bands": [{"assignment": "O–H stretch of OH on Si", "at": "O92 O100", "modes": 2, "harmonic_per_cm": {"r²SCAN+rVV10": 3842, "rev-vdW-DF2": 3716, "PBEsol": 3742}, "range_per_cm": [3831, 3861], "by_field_per_cm": {"normal": 3859, "in_plane": 3835}, "with_anharmonicity_per_cm": 3657, "harmonic_with_D_per_cm": 2798, "bond_Å": {"r²SCAN+rVV10": 0.959, "rev-vdW-DF2": 0.97, "PBEsol": 0.97}, "force_constant_eV_per_Å2": 50.8}, {"assignment": "Si–O stretch of OH on Si", "at": "O92", "mixed_with": "motion of the slab's own bonds (16%)", "modes": 1, "harmonic_per_cm": {"r²SCAN+rVV10": 964, "rev-vdW-DF2": 933, "PBEsol": 944}, "harmonic_with_D_per_cm": 944, "bond_Å": {"r²SCAN+rVV10": 1.62, "rev-vdW-DF2": 1.634, "PBEsol": 1.629}, "force_constant_eV_per_Å2": 28.6}, {"assignment": "Si–O stretch of OH on Si", "at": "O100", "share_percent": 76, "mixed_with": "motion of the slab's own bonds (19%)", "coupling_percent": 5, "modes": 1, "harmonic_per_cm": {"r²SCAN+rVV10": 924, "rev-vdW-DF2": 897, "PBEsol": 899}, "harmonic_with_D_per_cm": 907, "bond_Å": {"r²SCAN+rVV10": 1.633, "rev-vdW-DF2": 1.649, "PBEsol": 1.646}, "force_constant_eV_per_Å2": 25.9}, {"assignment": "bend of OH on Si", "at": "O100", "share_percent": 66, "mixed_with": "motion of the slab's own bonds (19%)", "coupling_percent": 5, "modes": 1, "harmonic_per_cm": {"r²SCAN+rVV10": 868, "rev-vdW-DF2": 852, "PBEsol": 852}, "normal_intensity_km_per_mol": {"r²SCAN+rVV10": 79, "rev-vdW-DF2": 87, "PBEsol": 76}, "in_plane_intensity_km_per_mol": {"PBEsol": 280}}, {"assignment": "bend of OH on Si", "at": "O92", "share_percent": 70, "mixed_with": "motion of the slab's own bonds (18%)", "coupling_percent": 5, "modes": 1, "harmonic_per_cm": {"r²SCAN+rVV10": 830, "rev-vdW-DF2": 817, "PBEsol": 812}, "normal_intensity_km_per_mol": {"r²SCAN+rVV10": 20, "rev-vdW-DF2": 20, "PBEsol": 21}}], "agreement": "rev-vdW-DF2's wavenumbers lie a mean 2.6% below r²SCAN+rVV10's, and it agrees on the order of 6 of 6 pairs of bands 20 to 200 cm⁻¹ apart. PBEsol's wavenumbers lie a mean 2.3% below r²SCAN+rVV10's, and it agrees on the order of 6 of 6 pairs of bands 20 to 200 cm⁻¹ apart."}, "after_the_step": {"moving_atoms": "Si₃H₃O₂I", "modes_given": "11 of 27", "bands": [{"assignment": "O–H stretch of weakly hydrogen-bonded OH on Si", "at": "O100", "modes": 1, "harmonic_per_cm": {"r²SCAN+rVV10": 3634, "rev-vdW-DF2": 3472, "PBEsol": 3406}, "with_anharmonicity_per_cm": 3416, "harmonic_with_D_per_cm": 2648, "bond_Å": {"r²SCAN+rVV10": 0.969, "rev-vdW-DF2": 0.982, "PBEsol": 0.986}, "force_constant_eV_per_Å2": 45.5, "hydrogen_bond": "2.71 Å from H to I"}, {"assignment": "Si–H stretch of SiH₂ on I and O", "at": "Si102", "modes": 2, "harmonic_per_cm": {"r²SCAN+rVV10": 2265, "rev-vdW-DF2": 2197, "PBEsol": 2190}, "range_per_cm": [2249, 2284], "by_field_per_cm": {"normal": 2284, "in_plane": 2252}, "with_anharmonicity_per_cm": 2189, "harmonic_with_D_per_cm": 1629, "normal_intensity_km_per_mol": {"r²SCAN+rVV10": 44, "rev-vdW-DF2": 39, "PBEsol": 32}, "in_plane_intensity_km_per_mol": {"PBEsol": 61}, "bond_Å": {"r²SCAN+rVV10": 1.473, "rev-vdW-DF2": 1.485, "PBEsol": 1.489}, "force_constant_eV_per_Å2": 17.8}, {"assignment": "antisymmetric Si–O stretch of O on two Si", "at": "O92", "modes": 1, "harmonic_per_cm": {"r²SCAN+rVV10": 1141, "rev-vdW-DF2": 1098, "PBEsol": 1130}, "harmonic_with_D_per_cm": 1136, "bond_Å": {"r²SCAN+rVV10": 1.617, "rev-vdW-DF2": 1.63, "PBEsol": 1.623}, "force_constant_eV_per_Å2": 26.9}, {"assignment": "scissor of SiH₂ on I and O", "at": "Si102", "modes": 1, "harmonic_per_cm": {"r²SCAN+rVV10": 962, "rev-vdW-DF2": 923, "PBEsol": 908}}, {"assignment": "bend of OH on Si", "at": "O100", "share_percent": 41, "mixed_with": "Si–O stretch of OH on Si (36%); motion of the slab's own bonds (21%)", "modes": 1, "harmonic_per_cm": {"r²SCAN+rVV10": 956, "rev-vdW-DF2": 940, "PBEsol": 944}, "normal_intensity_km_per_mol": {"r²SCAN+rVV10": 0.1, "rev-vdW-DF2": 0.9, "PBEsol": 0.5}}, {"assignment": "Si–O stretch of OH on Si", "at": "O100", "share_percent": 56, "mixed_with": "bend of OH on Si (26%); motion of the slab's own bonds (18%)", "modes": 1, "harmonic_per_cm": {"r²SCAN+rVV10": 908, "rev-vdW-DF2": 883, "PBEsol": 896}, "bond_Å": {"r²SCAN+rVV10": 1.628, "rev-vdW-DF2": 1.643, "PBEsol": 1.639}, "force_constant_eV_per_Å2": 26.1}, {"assignment": "wag of SiH₂ on I and O", "at": "Si102", "modes": 1, "harmonic_per_cm": {"r²SCAN+rVV10": 868, "rev-vdW-DF2": 829, "PBEsol": 818}, "normal_intensity_km_per_mol": {"r²SCAN+rVV10": 1.3, "rev-vdW-DF2": 1.4, "PBEsol": 0.6}}, {"assignment": "twist of SiH₂ on I and O", "at": "Si102", "share_percent": 59, "modes": 1, "harmonic_per_cm": {"r²SCAN+rVV10": 745, "rev-vdW-DF2": 712, "PBEsol": 700}, "harmonic_with_D_per_cm": 552}, {"assignment": "rock of SiH₂ on I and O", "at": "Si102", "share_percent": 60, "mixed_with": "skeletal bend at SiH₂ on I and O (20%); twist of SiH₂ on I and O (17%)", "modes": 1, "harmonic_per_cm": {"r²SCAN+rVV10": 575, "rev-vdW-DF2": 545, "PBEsol": 541}, "harmonic_with_D_per_cm": 433}, {"assignment": "Si–I stretch of I on Si", "at": "I106", "share_percent": 71, "mixed_with": "skeletal bend at SiH₂ on I and O (21%)", "coupling_percent": 20, "modes": 1, "harmonic_per_cm": {"r²SCAN+rVV10": 361, "rev-vdW-DF2": 345, "PBEsol": 351}, "harmonic_with_D_per_cm": 349, "normal_intensity_km_per_mol": {"r²SCAN+rVV10": 0.6, "rev-vdW-DF2": 0.5, "PBEsol": 0.5}, "bond_Å": {"r²SCAN+rVV10": 2.461, "rev-vdW-DF2": 2.479, "PBEsol": 2.464}, "force_constant_eV_per_Å2": 8.5}], "strongest_left_out_for_their_coupling": ["torsion of OH on Si", "skeletal bend at SiH₂ on I and O"], "agreement": "rev-vdW-DF2's wavenumbers lie a mean 3.8% below r²SCAN+rVV10's, and it agrees on the order of 10 of 10 pairs of bands 20 to 200 cm⁻¹ apart. PBEsol's wavenumbers lie a mean 3.9% below r²SCAN+rVV10's, and it agrees on the order of 10 of 10 pairs of bands 20 to 200 cm⁻¹ apart."}, "difference_spectrum": {"about": "r²SCAN+rVV10's harmonic spectrum of the moving groups alone, after the step less before, for a field along the normal, with Gaussian lines 20 cm⁻¹ wide at half height. These are its largest peaks above 1030 cm⁻¹ that come from the bands given, each as the km/mol of one line of the same height. A band that only shifts makes a loss beside a gain, though one of the two can be too low or too weak to be listed. Gases aren't included. Nor are any groups that were held, whose intensities can change by as much or more, as an adsorbate screens or turns them.", "peaks": [{"per_cm": 3861, "mostly": "O–H stretch of OH on Si"}, {"per_cm": 3832, "mostly": "O–H stretch of OH on Si"}, {"per_cm": 3634, "mostly": "O–H stretch of weakly hydrogen-bonded OH on Si"}, {"per_cm": 2284, "gain": 43, "mostly": "Si–H stretch of SiH₂ on I and O"}, {"per_cm": 1141, "mostly": "antisymmetric Si–O stretch of O on two Si"}], "held_groups": "By PBEsol's forces in fields of ±0.1 V/Å, and with each bond as a local mode, the held bonds' stretches' summed normal intensity goes from 33 to 27 km/mol for 4 O–H."}, "run_times": ["r²SCAN+rVV10 relaxation in VASP, after a rough warm-up in PBEsol, 2 runs (101 to 104 atoms): 694 to 1,930 s each on 32 vCPUs (AMD EPYC).", "r²SCAN+rVV10 force constants and dipole derivatives by finite differences in VASP, after a rough warm-up in PBEsol, 7 runs (101 to 104 atoms): 1,044 to 7,431 s each on 32 vCPUs (AMD EPYC, Intel Xeon).", "rev-vdW-DF2 relaxation in VASP, after a rough warm-up in PBEsol, 2 runs (101 to 104 atoms): 1,233 to 1,492 s each on 16 vCPUs (AMD EPYC, Intel Xeon).", "rev-vdW-DF2 force constants and dipole derivatives by finite differences in VASP, after a rough warm-up in PBEsol, 6 runs (101 to 104 atoms): 645 to 7,068 s each on 16 vCPUs (AMD EPYC, Intel Xeon).", "PBEsol relaxation in VASP, after a rough warm-up in PBEsol, 2 runs (101 to 104 atoms): 990 to 1,133 s each on 16 vCPUs (AMD EPYC).", "PBEsol force constants and dipole derivatives by finite differences in VASP, after a rough warm-up in PBEsol, 6 runs (101 to 104 atoms): 481 to 2,681 s each on 16 vCPUs (AMD EPYC, Intel Xeon).", "PBEsol Born charges by perturbation theory in VASP, after a rough warm-up in PBEsol, 2 runs (101 to 104 atoms): 1,547 to 2,007 s each on 16 vCPUs (AMD EPYC).", "PBEsol forces in two fields along the normal in VASP, after a rough warm-up in PBEsol, 2 runs (101 to 104 atoms): 278 to 307 s each on 16 vCPUs (AMD EPYC, Intel Xeon)."]}